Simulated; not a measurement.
{"formula": "Cs2AgBi", "space_group": "Cmcm", "property": "band gap", "method": {"name": "HSE06, without phonons or spin–orbit coupling, but for the values that name the coupling", "program": "dft", "known_error": "In our tests on 56 compounds of Tl, Pb or Bi, HSE06 without spin–orbit coupling missed the measured gap by 0.5 eV on average, and was usually too wide."}, "notes": ["The change that spin–orbit coupling makes to the gap is from HSE06 made self-consistent with it.", "In our tests on 16 gaps under 4 eV, HSE06 with the coupling was 0.2 eV narrower than measured on average, and it can be 1 eV narrower in an ionic crystal."], "values": {"band_gap_eV": 1.46, "gap_type": "direct", "valence_top_at": "Γ", "conduction_bottom_at": "Γ", "least_direct_gap_eV": 1.46, "band_gap_with_spin_orbit_eV": 1.16, "gap_type_with_spin_orbit": "indirect", "least_direct_gap_with_spin_orbit_eV": 1.39}, "structure": {"cell": {"a": 11.68, "b": 8.486, "c": 6.868}, "sites": [["Cs", "8g", 0.1688, 0.3394, 0.25], ["Ag", "4a", 0, 0, 0], ["Bi", "4c", 0, 0.7447, 0.25]], "relaxed_in": "r²SCAN+rVV10", "starting_structure": "a calculated one, made by putting other elements into a structure from the Materials Project or the Crystallography Open Database and relaxing it with the learned potential PET-OMat"}, "ground_state": {"method": "r²SCAN+rVV10", "program": "dft", "energy_above_hull_meV_per_atom": 0, "band_gap_eV": 1.24, "band_gap_with_spin_orbit_eV": 1.03, "magnetic_order": "none"}, "run_times": {"this_property": ["HSE06 single point with band energies, 2 runs (8 atoms): 12 s (3×3×3 k-mesh, bands at 1 k-point) and 83 s (60 k-points, bands at 6 k-points) on 16 vCPUs.", "HSE06+SOC single point with band energies (8 atoms, 3×3×3 k-mesh, bands at 1 k-point): 41 s on 32 vCPUs (AMD EPYC).", "Together these used 47 vCPU-minutes."]}}